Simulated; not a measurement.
{"defect": "a vacancy of N", "place": "4.2 Å inside the electrode from interface 1", "stack": "amorphous ZrO₂ between TiN(001) electrodes", "series": ["A vacancy of N, in a stack of amorphous ZrO₂ between TiN(001) electrodes, by its depth"], "model": "The clean cell has 286 atoms and an area of 116 Å², with sides of 10.8 and 10.8 Å. It repeats the electrode and the oxide with no vacuum, so it's a shorted capacitor with two interfaces, whose outer planes of metal are 19.0 Å apart. The electrode is 5 atomic planes of rock-salt TiN(001). It has r²SCAN's lattice. The oxide has its exact formula, with no further oxygen for the electrode. So thin a glass lies partly in layers along the electrodes. The learned potential PET-MAD melted the oxide and cooled it over 19 ps to its bulk's density, with springs that kept the electrode whole and the layers from mixing. r²SCAN took the lowest of 2 such stacks, moved oxygen between its faces and its middle to let out a frozen charge, tried 28 local disturbances on it (none of the last round lowered it by over 0.06 eV), and relaxed its atoms and period. It is one model, and a real interface has many structures. A barrier comes from a straight line through the oxide's inner potentials, extended towards the metal, though in a glass they can bend. ", "method": "Plane-wave PAW DFT, with waves that fade out about a cutoff of 510 eV and end at 561, a shifted 2×2×1 k-mesh and 0.2 eV of Gaussian smearing, extrapolated to none. The meta-GGA r²SCAN relaxed all the atoms. The screened hybrid HSE06, the meta-GGA LAK and the GGA PBEsol are single points on its structures. Each functional's last run had a search for lower electronic states, and a free spin unless a note says otherwise. A hybrid gives the oxide the widest gap of these, and is the least suited to the metal. The learned potential PET-MAD relaxed 16 starts at this site. r²SCAN relaxed 1 of the resulting forms. Before r²SCAN's lowest form was chosen, another learned potential relaxed 64 distortions of the best so far, which gave no new form to try. The lattice is the clean stack's. Every formation energy includes r²SCAN's step to a 4×4×1 mesh, which is −0.05 eV. The oxide's band edges are its bulk's in the same functional, lined up by the potential at its inner atoms. A glass's lie in the tails of its bands. The cell is neutral, so any charge on the defect comes from the electrodes, whose Fermi level sets it. Every value is for this cell's 8.6 × 10¹³ defects per cm², with no correction to a lone defect. Inside the oxide that density favours smaller charges, lowers a positive defect's levels and raises a negative one's. No value has vibrations or temperature.", "known_errors": "Against 10 measured barriers for electrons, in stacks with stoichiometric interfaces, HSE06 was 1.34 eV off on average (42% of their size), mostly too low. That failed our check, as it did no better between like cases than predicting no change. Against 8 measured barriers for electrons, in stacks with oxidised interfaces, HSE06 was 0.80 eV off on average (25% of their size), mostly too low. That failed our check, as it did no better between like cases than predicting no change. A defect's shift of the barrier had the measured sign in 9 of 9 cases in HSE06, as a median over sites, though 7 of those medians were under 0.1 eV. No formation energy or size of a shift was checked. Where this model's barriers differ from a real gate's, a defect inside the oxide can take another charge there, and its energy differs by about its charge times that. In r²SCAN, doubling the cell's area (at one k-point) lowered the formation energies of charged defects inside the oxide by 0.07 to 0.21 eV in HfO₂ (four cases, averaging 3.5% of their mean size) and by 0.4 to 0.5 eV in SiO₂ (three, 23%). It moved two in amorphous Al₂O₃ by −0.1 and +0.7 eV, the second of which had rebuilt the small cell's glass, and two at an interface by up to 0.06 eV. A harder search, from other random starts, agreed within 0.02 eV in 22 of 23 sampled cases, and lowered one O vacancy in a glass by 1.4 eV (23%). Both used only PET-MAD. Further starts from another learned potential lowered 5 of 50 cases by over 0.1 eV, by a median of 0.4 eV (19%) and up to 4.8, and the method says whether this case had those. No search annealed, so a lower form can still be missed, above all in a glass.", "notes": ["In HSE06, LAK, r²SCAN and PBEsol the oxide's inner atoms hold a little charge at the Fermi level, in the tails of the electrode's states or in states of their own.", "In HSE06 the spins of far atoms differ from the clean stack's, which adds noise to that energy.", "In LAK and r²SCAN the program warned that some Bader basins are unstable, as they can be in a metal, so those atoms' charges are less sure."], "conventions": "A formation energy exchanges atoms with N₂ molecules. Edges and peaks count from the Fermi level, and the near atoms' places from the defect, with z rising through the oxide from interface 1 to 2. The barrier runs from the Fermi level to the oxide's conduction edge. The bands' shift fades towards a far electrode because the two are shorted. The barrier's shift follows that of the bands back to the nearer interface, and a positive one raises the electrode's effective work function.", "the_site_in_the_clean_stack_in_r²SCAN": [{"atom": "N63", "bonds_angstrom": ["Ti 2.09", "Ti 2.09", "Ti 2.11", "Ti 2.12", "Ti 2.12", "Ti 2.13"], "bader_charge": -1.84}], "formation_energy_eV": {"HSE06": 2.36, "LAK": 2.69, "r²SCAN": 2.84, "PBEsol": 2.65}, "shift_of_that_barrier_eV": {"HSE06": -0.06, "LAK": -0.03, "r²SCAN": -0.02, "PBEsol": -0.02}, "agreement_of_the_functionals": {"formation_energy": "the same sign in all, with a spread of 0.48 eV, or 18% of its mean size", "shift_of_the_barrier": "within 0.02 eV of zero in some, with a spread of 0.04 eV"}, "relaxed_structure": {"r²SCAN": {"bonds_angstrom": {"Ti45": {"N11": 2.03, "N40": 2.1, "N33": 2.11, "N27": 2.11, "N51": 2.12}, "Ti97": {"N115": 2.05, "N103": 2.09, "N79": 2.11, "N92": 2.12, "N85": 2.12}, "Ti78": {"N59": 2.05, "N51": 2.08, "N75": 2.11, "N53": 2.13, "N103": 2.15}, "Ti67": {"N56": 2.05, "N85": 2.1, "N33": 2.11, "N62": 2.12, "N75": 2.12}, "Ti74": {"N70": 2.04, "N92": 2.09, "N62": 2.12, "N54": 2.12, "N40": 2.12}, "Ti57": {"N55": 2.03, "N27": 2.1, "N54": 2.12, "N53": 2.12, "N79": 2.13}}, "distances_across_the_vacancy_angstrom": {"Ti97–Ti78": {"now": 3.06, "clean": 2.96}, "Ti45–Ti67": {"now": 3.06, "clean": 2.97}, "Ti45–Ti74": {"now": 3.06, "clean": 2.97}, "Ti45–Ti57": {"now": 3.06, "clean": 2.97}, "Ti45–Ti78": {"now": 3.07, "clean": 2.97}, "Ti97–Ti67": {"now": 3.08, "clean": 2.98}}, "largest_move_of_a_host_atom_angstrom": {"within 5 Å": 0.08, "beyond": 0.06}, "near_atoms_angstrom": {"Ti45": [0.0, -0.01, -2.14], "Ti97": [-0.01, 0.02, 2.15], "Ti67": [2.15, 0.43, 0.0], "Ti78": [-0.43, 2.15, 0.0], "Ti74": [0.44, -2.15, 0.0], "Ti57": [-2.16, -0.44, -0.02], "N92": [0.41, -2.06, 2.08], "N51": [-0.41, 2.07, -2.08], "N85": [2.07, 0.42, 2.1], "N79": [-2.07, -0.41, 2.1], "N33": [2.07, 0.41, -2.12], "N75": [1.66, 2.49, 0.01], "N53": [-2.5, 1.65, -0.01], "N27": [-2.07, -0.42, -2.12], "N62": [2.49, -1.66, -0.02], "N54": [-1.66, -2.5, 0.01], "N40": [0.41, -2.07, -2.13], "N103": [-0.41, 2.07, 2.14], "N11": [-0.01, -0.01, -4.17], "N115": [-0.01, 0.01, 4.21], "N59": [-0.83, 4.16, 0.02], "N70": [0.84, -4.16, 0.01], "N55": [-4.16, -0.84, -0.03], "N56": [4.16, 0.83, -0.02]}}}, "electrons": {"HSE06": {"oxide_edges_nearest_the_defect_in_the_clean_stack_eV": {"valence": -4.07}, "bader_charges": {"Ti45": 1.6, "Ti97": 1.6, "Ti78": 1.59, "Ti67": 1.6, "Ti74": 1.62, "Ti57": 1.63}, "their_changes_from_the_clean_stack": {"Ti45": -0.28, "Ti97": -0.27, "Ti78": -0.27, "Ti67": -0.27, "Ti74": -0.25, "Ti57": -0.24}, "spin_on_the_near_atoms_muB": 0.0, "shift_of_the_oxide's_bands_eV_by_distance_from_that_interface": {"4 Å": -0.07, "7 Å": -0.1, "9 Å": -0.14, "12 Å": -0.17, "15 Å": -0.17}}, "LAK": {"oxide_edges_nearest_the_defect_in_the_clean_stack_eV": {"valence": -3.36}, "bader_charges": {"Ti45": 1.62, "Ti97": 1.62, "Ti78": 1.61, "Ti67": 1.62, "Ti74": 1.65, "Ti57": 1.65}, "their_changes_from_the_clean_stack": {"Ti45": -0.29, "Ti97": -0.27, "Ti78": -0.28, "Ti67": -0.28, "Ti74": -0.25, "Ti57": -0.24}, "spin_on_the_near_atoms_muB": 0.0, "shift_of_the_oxide's_bands_eV_by_distance_from_that_interface": {"4 Å": -0.03, "7 Å": -0.03, "9 Å": -0.04, "12 Å": -0.04, "15 Å": -0.04}}, "r²SCAN": {"oxide_edges_nearest_the_defect_in_the_clean_stack_eV": {"valence": -3.25}, "bader_charges": {"Ti45": 1.56, "Ti97": 1.56, "Ti78": 1.56, "Ti67": 1.56, "Ti74": 1.59, "Ti57": 1.59}, "their_changes_from_the_clean_stack": {"Ti45": -0.27, "Ti97": -0.26, "Ti78": -0.26, "Ti67": -0.27, "Ti74": -0.24, "Ti57": -0.24}, "spin_on_the_near_atoms_muB": 0.0, "shift_of_the_oxide's_bands_eV_by_distance_from_that_interface": {"4 Å": -0.02, "7 Å": -0.03, "9 Å": -0.03, "12 Å": -0.03, "15 Å": -0.04}}, "PBEsol": {"oxide_edges_nearest_the_defect_in_the_clean_stack_eV": {"valence": -2.83}, "bader_charges": {"Ti45": 1.48, "Ti97": 1.48, "Ti78": 1.48, "Ti67": 1.49, "Ti74": 1.5, "Ti57": 1.5}, "their_changes_from_the_clean_stack": {"Ti45": -0.25, "Ti97": -0.24, "Ti78": -0.24, "Ti67": -0.25, "Ti74": -0.23, "Ti57": -0.23}, "spin_on_the_near_atoms_muB": 0.0, "shift_of_the_oxide's_bands_eV_by_distance_from_that_interface": {"4 Å": -0.02, "7 Å": -0.02, "9 Å": -0.02, "12 Å": -0.02, "15 Å": -0.02}}}, "run_times": ["search of the defect's forms with the learned potential PET-MAD (285 atoms): 133 s on 16 vCPUs (Intel Xeon).", "relaxation with r²SCAN, 2 runs (285 to 286 atoms): 113 to 1,376 s each on 16 vCPUs (AMD EPYC, Intel Xeon).", "single point with r²SCAN, 2 runs (285 to 286 atoms): 1,310 to 2,444 s each on 16 vCPUs (AMD EPYC).", "relaxations with a learned potential, and not DFT (285 atoms): 9 s on one shared H100.", "single point with r²SCAN, 2 runs (285 to 286 atoms): 737 to 1,244 s each on 32 vCPUs (AMD EPYC, Intel Xeon).", "single point with HSE06, 2 runs (285 to 286 atoms): 226 to 397 s each on one H200.", "single point with LAK, 2 runs (285 to 286 atoms): 1,851 to 2,735 s each on 16 vCPUs (AMD EPYC).", "single point with PBEsol, 2 runs (285 to 286 atoms): 703 to 1,326 s each on 16 vCPUs (AMD EPYC)."]}